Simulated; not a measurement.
{"formula": "MgHfZrPd", "space_group": "P4mm", "property": "surface energy and work function", "of": {"face": "(1 0 1)", "terminations": ["Pd, with Mg at 0.87 Å beneath it as cut", "Hf, with Zr at 0.67 Å beneath it as cut"]}, "method": {"name": "r²SCAN on a slab", "program": "dft", "known_error": "In our r²SCAN tests, work functions were 0.2 eV too low on average and up to 0.7 (37 faces of 16 crystals), and five elements' mean surface energies within 21% of measurement; compounds' are untested."}, "notes": ["The surface stress is rough: in our test on one face of a metal, it went from 0.8 to 1.9 N/m with the mesh and the thickness.", "The cut breaks 7.5 Hf–Pd (2.81 Å), 7.5 Hf–Zr (3.09 Å), 7.5 Mg–Pd (2.79 Å), 7.5 Mg–Zr (3.22 Å), 3.8 Hf–Hf (3.27 Å), 3.8 Mg–Mg (3.27 Å), 3.8 Pd–Pd (3.27 Å) and 3.8 Zr–Zr (3.27 Å) bonds per nm², for the two new faces together.", "The slab's two sides differ, so its energy and stress are their means, and any pair of numbers is in the order of the terminations.", "The slab is bare and stoichiometric. A learned potential (PET-OMat) chose its cut and starting positions, from which r²SCAN relaxed it, with its middle held. A reconstruction may have been missed, and no other thickness was tried.", "The values leave out spin–orbit coupling."], "values": {"mean_surface_energy_J_per_m2": 1.81, "work_function_eV": [4.07, 3.63], "mean_tensile_surface_stress_averaged_over_directions_N_per_m": 1.4, "outer_atoms_move_out_from_slab_middle_A": [{"Pd": -0.15}, {"Hf": -0.06}]}, "structure": {"cell": {"a": 3.267, "c": 7.467}, "sites": [["Mg", "1a", 0, 0, 0], ["Hf", "1a", 0, 0, 0.4246], ["Zr", "1b", 0.5, 0.5, 0.6997], ["Pd", "1b", 0.5, 0.5, 0.21]], "relaxed_in": "r²SCAN", "starting_structure": "a calculated one from the Alexandria database", "slab": {"atoms": 20, "thickness_A": 15.0, "surface_cell": {"a": 3.27, "b": 8.15, "gamma": 90.0}}}, "ground_state": {"method": "r²SCAN", "program": "dft", "energy_above_hull_meV_per_atom": 0, "magnetic_order": "none"}, "notes_on_the_results": {"notes": ["Another cut of this face gives 1.77 J/m², as the mean of its two sides."]}, "run_times": {"this_property": ["The learned potential PET-OMat, first guess at the structure, which DFT may not use (4 atoms): 9 s on 4 vCPUs (AMD EPYC).", "The learned potential PET-OMat, screening and relaxations of candidate slabs, 3 runs (at most 112 atoms): from 36 s (1 face) to 2.4 min (14 faces) on 16 vCPUs (AMD EPYC), summing to 3.8 min.", "r²SCAN relaxation in a fixed cell (8 atoms, 144 k-points, cell with vacuum, 4 steps): 69 s on 4 vCPUs (Intel Xeon).", "r²SCAN relaxation in a fixed cell, 4 runs (cell with vacuum): from 37 s (20 atoms, 60 k-points, 6 steps) to 75 s (40 atoms, 36 k-points, 5 steps) on 16 vCPUs (AMD EPYC), summing to 3.9 min.", "r²SCAN single point, 6 runs: from 40 s (4 atoms, 2,601 k-points) to 3.9 min (8 atoms, 1,496 k-points) on 4 vCPUs (Intel Xeon), summing to 12 min.", "r²SCAN single point, 4 runs (cell with vacuum): from 52 s (20 atoms, 119 k-points) to 4.1 min (40 atoms, 68 k-points) on 16 vCPUs, summing to 8.1 min.", "Together these used 5.1 vCPU-hours.", "These runs were for 5 cuts of its faces together."]}}